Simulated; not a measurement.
{"formula": "MgSn2Se4", "space_group": "C2/m", "property": "orbital make-up of the electronic states", "method": {"name": "r²SCAN+rVV10, with Löwdin's projections of the states", "program": "our DFT code", "known_error": "In our tests on 61 crystals, our DFT code and VASP agreed within 0.05 eV on a centre and 1 point on a share nine times in ten, but another choice of orbitals often changes a share by 10 to 60% of itself, and typically moves a centre by 0.1 eV, or by 0.3 for an early metal's d and 0.7 for a metal's p."}, "notes": ["Our DFT code projects the states on free atoms' orbitals, made orthogonal by Löwdin's method, and our own script averages over energy, so counts and shares are approximate.", "A shell's centre is the mean energy of the middle 80% of its filled states, over all its element's atoms, and its marks are the means around their 10% and 90% points. Its count includes its share of the bonds, so a formally empty shell has one too.", "Energies are from the valence-band top, and states are counted down to −17 eV. A shell may have gaps between its marks, so its centre is a mean and needn't be a level. Weight in a distant band can pull a mark far out, and the centre too.", "The shares of the highest filled and the lowest empty state are means over any states that are degenerate with them. Those within 0.3 eV can differ, since a flatter band nearby can outweigh that state.", "The rest of the states lies in shells that aren't named, such as most elements' outer s, or in no orbital, as between the atoms. Most metals' empty p shells aren't projected on, so their neighbours' counts and shares take in part of that weight.", "These states are calculated without spin–orbit coupling, which would split Se 4p and Sn 5p."], "caution": "The crystal's structure or ground state is in some doubt; see the notes after the results.", "values": {"filled_shells": {"Sn 5s": {"electrons_per_atom": 1.8, "centre_eV": -5.89, "lower_mark_eV": -9.5, "upper_mark_eV": -0.8}, "Sn 5p": {"electrons_per_atom": 1.9, "centre_eV": null, "lower_mark_eV": null, "upper_mark_eV": -1.2}, "Se 4p": {"electrons_per_atom": 4.6, "centre_eV": -3.02, "lower_mark_eV": -6.0, "upper_mark_eV": -1.1}}, "shares_within_0.3_eV_of_the_valence_band_top_percent": {"Se 4p": 62, "Sn 5s": 23, "Sn 5p": 11, "the rest": 3}, "shares_within_0.3_eV_of_the_conduction_band_bottom_percent": {"Se 4p": 48, "Sn 5p": 24, "Sn 5s": 9, "the rest": 19}, "shares_of_the_highest_filled_state_percent": {"Se 4p": 63, "Sn 5s": 22, "Sn 5p": 12, "the rest": 3}, "shares_of_the_lowest_empty_state_percent": {"Se 4p": 34, "Sn 5p": 31, "Sn 5s": 13, "the rest": 22}}, "structure": {"cell": {"a": 13.996, "b": 4.118, "c": 6.479, "beta": 110.24}, "sites": [["Mg", "2a", 0, 0, 0], ["Sn", "4i", 0.2874, 0, 0.3071], ["Se", "4i", 0.0764, 0, 0.4546], ["Se", "4i", 0.3686, 0, 0.9937]], "relaxed_in": "r²SCAN+rVV10", "starting_structure": "a calculated one from the Alexandria database"}, "ground_state": {"method": "r²SCAN+rVV10", "program": "our DFT code", "energy_above_hull_meV_per_atom": 95, "magnetic_order": "none"}, "notes_on_the_results": {"notes": ["Part of Sn 5p lies far down, among the s bands, which pull its lower mark down to −12.7 eV, and can pull its centre too, which comes out at −4.27 eV, so neither is given as a value.", "The remaining notes are on the crystal's structure and ground state.", "In r²SCAN+rVV10, a gap as narrow as this crystal's is often half the real one, or less."]}, "run_times": {"this_property": ["Our DFT code, r²SCAN+rVV10 single point with density of states (7 atoms, 320 k-points, 1,764-point k-mesh for the density of states): 32 s on 16 vCPUs (AMD EPYC)."]}}